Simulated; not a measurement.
{"formula": "K2Pd(CN)4", "space_group": "P2_1/c", "property": "effective masses", "method": {"name": "r²SCAN without spin–orbit coupling or phonons, as the bare bands' conductivity masses, averaged over each edge's carriers at 300 K", "program": "The DFT code and BoltzTraP2 26.3.1", "known_error": "We have no test on bands as narrow as its holes', whose masses depend strongly on the functional, and whose real carriers often hop as small polarons, while in our tests the electrons' masses of 12 semiconductors were 8% off HSE06's."}, "notes": ["A carrier's mass is the harmonic mean over directions.", "The distance to the next band is the least at one k-point, among the states within 0.1 eV of the edge.", "Values are capped at 50 mₑ. A heavier mass is only rough, and the interpolation's noise can make it far too light.", "Coordinates of k are in the reciprocal axes of the conventional cell.", "The remaining notes are on the crystal's structure and ground state.", "The gap in r²SCAN is typically 20 to 30% too narrow, by our tests."], "values": {"electron_mass_mₑ": 2.3, "electron_masses_by_direction_mₑ": {"along a": 1.0, "along b": 3.0, "normal to the ab plane": "over 50"}, "electron_density_of_states_mass_mₑ": 4.0, "effective_density_of_conduction_states_at_300_K_per_cm3": 2e+20, "conduction_bottom_at": "zone-boundary point k = (0.5, 0, 0)", "distance_to_the_next_conduction_band_eV": 0.0, "hole_mass_mₑ": 6.0, "hole_masses_by_direction_mₑ": {"along a": 2.0, "normal to the ab plane": "over 50", "along b": "over 50"}, "hole_density_of_states_mass_mₑ": 12, "effective_density_of_valence_states_at_300_K_per_cm3": 9.9e+20, "valence_top_at": "zone-boundary point k = (0.5, 0, 0)", "distance_to_the_next_valence_band_eV": 0.0}, "structure": {"cell": {"a": 4.304, "b": 7.831, "c": 13.279, "beta": 93.23}, "sites": [["K", "4e", 0.2791, 0.0468, 0.6551], ["Pd", "2a", 0, 0, 0], ["C", "4e", 0.157, 0.221, 0.9504], ["C", "4e", 0.1601, 0.6228, 0.3832], ["N", "4e", 0.2452, 0.1464, 0.425], ["N", "4e", 0.2472, 0.7004, 0.3155]], "relaxed_in": "r²SCAN", "starting_structure": "a calculated one from the Materials Project"}, "ground_state": {"method": "r²SCAN", "program": "dft", "energy_above_hull_meV_per_atom": 94, "magnetic_order": "none"}, "notes_on_the_results": {"notes": ["Electrons, whose edge lies at the zone-boundary point k = (0.5, 0, 0): 1.04 mₑ along a, 3.02 along b and 96 normal to the ab plane, with a harmonic mean of 2.30. Their density-of-states mass, with all bands and valleys, is 4.00 mₑ. At the edge's own wavevector, the next band lies 0.02 eV higher. Among the states within 0.1 eV of the edge, that vertical distance falls to zero.", "Holes, whose edge lies at the zone-boundary point k = (0.5, 0, 0): 2.01 mₑ along a, 490 normal to the ab plane and 1200 along b, with a harmonic mean of 6.01. Their density-of-states mass, with all bands and valleys, is 11.6 mₑ. At the edge's own wavevector, the next band lies 0.01 eV lower. Among the states within 0.1 eV of the edge, that vertical distance falls to zero."]}, "run_times": {"this_property": ["r²SCAN single point with band energies, 5 runs (22 atoms, 30 k-points): from 9 s (bands at 44 k-points) to 73 s (bands at 320 k-points) on 16 vCPUs (AMD EPYC), summing to 2.3 min.", "r²SCAN single point with band energies (22 atoms, 30 k-points, bands at 1 k-point): 10 s on 4 vCPUs (AMD EPYC).", "BoltzTraP2, band interpolation and Boltzmann transport (22 atoms, 4 bands, 247 irreducible k-points): 3 s on 4 vCPUs (AMD EPYC).", "Together these used 38 vCPU-minutes."]}}